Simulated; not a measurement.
{"formula": "SrCe2S4", "space_group": "I-42d", "property": "Bader charges", "method": {"name": "r²SCAN, with Bader's analysis of the density", "program": "our DFT code", "known_error": "In our tests on over 100 crystals, our DFT code's and VASP's mean charges of an element differed by 0.01 e in the median, and by about 0.3 e at most, in perchlorates, where our DFT code's match a calculation with all the electrons."}, "notes": ["A Bader charge is not an oxidation state: in a salt it's usually smaller, and in an alloy it also counts how the atoms share the space.", "Our own script averages the atoms' charges, and gives any maximum of the density on a bond between two like atoms of a non-metal or metalloid to those atoms.", "The remaining notes are on the crystal's structure and ground state.", "r²SCAN leaves the 4f electron of trivalent Ce at the Fermi level, which can make an insulator a metal. A partly filled 4f shell has several states in r²SCAN, and a calculation can end in one that is up to 0.1 eV per atom above the lowest.", "r²SCAN can choose the wrong magnetic order, or give one to a crystal that really has none."], "caution": "The crystal's structure or ground state is in some doubt; see the notes after the results.", "structure": {"cell": {"a": 8.765, "c": 8.717}, "sites": [["Sr", "4a", 0, 0, 0], ["Ce", "8d", 0.3727, 0.25, 0.125], ["S", "16e", 0.0739, 0.1746, 0.3092]], "relaxed_in": "r²SCAN", "starting_structure": "a calculated one from the Materials Project"}, "values": {"mean_charges_e": {"Sr": 1.51, "Ce": 1.88, "S": -1.32}, "mean_basin_volumes_Å3": {"Sr": 17.6, "Ce": 20.0, "S": 27.5}}, "ground_state": {"method": "r²SCAN", "program": "our DFT code", "energy_above_hull_meV_per_atom": 0, "magnetic_order": "antiferromagnetic", "kind_of_order_is_decided_in_this_method": false}, "notes_on_the_results": {"notes": ["The remaining notes are on the crystal's structure and ground state.", "The magnetic order is undecided, since the states that were compared may fill their orbitals differently.", "Beside the open 4f shell of trivalent Ce, the gap in r²SCAN usually opens at the 4f levels, and one of this size was typically a third of HSE06's in our tests."]}, "run_times": {"this_property": ["Our DFT code, r²SCAN single point with Bader charges (28 atoms, 96 k-points, spin-polarised): 22 min on 16 vCPUs (Intel Xeon)."]}}